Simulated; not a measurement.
{"formula": "Sr3Ga4Al7", "space_group": "C2/m", "property": "relaxed structure and formation energy", "method": {"name": "r²SCAN", "program": "dft", "known_error": "On alloys and other crystals with few anions or none in our tests, it missed measured formation enthalpies by 0.05 eV per atom and volumes by 1.5% on average. Its competing phases and elements may have used any of our builds. Put on one zero, their energies agreed within 0.13 meV per atom in nine of ten, but about one magnetic run in fifty ended in another state."}, "notes": ["A learned potential took the relaxation's first steps, and DFT finished it. No distortion of lower symmetry was looked for, except any that an order of spins or orbitals brings, so the crystal may be unstable against one.", "The hull is built from a list of measured and predicted phases of these elements, in the same method. Most of those were relaxed by a learned potential and then loosely by DFT, which in a few left the potential's cell as it was.", "The states at the Fermi level are averaged over about 0.1 eV.", "A label such as Sr1 counts that element's sites, in the structure's order.", "The formation energy is relative to fcc Sr (ferromagnetic in r²SCAN, unlike the real metal; the moments lower that metal by about 8 meV per Sr atom), α-Ga and fcc Al.", "Our list of phases has no other structure of this formula, so none was compared."], "values": {"formation_energy_eV_per_atom": -0.307, "energy_above_hull_meV_per_atom": 86, "cohesive_energy_eV_per_atom": 3.3, "band_gap_eV": 0.0, "states_at_fermi_level_per_eV_per_atom": 0.28, "unenhanced_sommerfeld_coefficient_mJ_per_K2_per_mol_of_atoms": 0.67, "density_g_per_cm3": 4.11, "volume_Å3_per_atom": 21.08, "magnetic_order": "none", "dimensions_of_bonding": 3, "is_polar": false, "nearest_neighbours_Å": {"Ga–Al": 2.61, "Sr–Ga": 3.19}, "neighbours": {"Sr1": "6 Ga (2 at 3.28 and 4 at 3.32 Å) and 10 Al (4 at 3.42, 2 at 3.47 and 4 at 3.67 Å)", "Sr2": "5 Ga (2 at 3.19, 2 at 3.23 and 1 at 3.72 Å) and 10 Al at 3.25 to 3.59 Å", "Ga1": "6 Al at 2.64 to 2.91 Å and 4 Sr (2 at 3.19, 1 at 3.28 and 1 at 3.72 Å)", "Ga2": "5 Al at 2.61 to 2.78 Å and 4 Sr (2 at 3.23 and 2 at 3.32 Å)", "Al1": "2 Ga at 2.91 Å, 6 Al (2 at 2.99 and 4 at 3.06 Å) and 4 Sr at 3.34 Å [cuboctahedron]", "Al2": "3 Ga (2 at 2.66 and 1 at 2.78 Å), 3 Al (2 at 2.94 and 1 at 2.99 Å) and 4 Sr (2 at 3.25, 1 at 3.45 and 1 at 3.47 Å) [2 more Al at 3.46 Å]", "Al3": "4 Ga (2 at 2.64 and 2 at 2.71 Å), 1 Al at 2.77 Å and 5 Sr (2 at 3.26, 2 at 3.42 and 1 at 3.59 Å)", "Al4": "3 Ga (1 at 2.61 and 2 at 2.86 Å), 5 Al (1 at 2.77, 2 at 2.94 and 2 at 3.06 Å) and 4 Sr (1 at 3.25, 1 at 3.33 and 2 at 3.67 Å)"}, "shortest_distances_of_other_pairs_Å": {"Ga–Ga": 3.85}, "lowest_mixture_of_other_formulas": [{"formula": "SrGaAl3", "space_group": "I4mm", "share_of_atoms": 0.714, "formation_energy_eV_per_atom": -0.352, "structure_is_from": "Alexandria"}, {"formula": "SrGa2Al2", "space_group": "I4/mmm", "share_of_atoms": 0.179, "formation_energy_eV_per_atom": -0.433, "structure_is_from": "the Materials Project"}, {"formula": "SrGa2", "space_group": "P6/mmm", "share_of_atoms": 0.107, "formation_energy_eV_per_atom": -0.602, "structure_is_from": "the Materials Project"}], "energy_above_that_mixture_meV_per_atom": 86}, "structure": {"cell": {"a": 16.417, "b": 4.391, "c": 10.129, "beta": 126.06}, "sites": [["Sr", "2a", 0, 0, 0], ["Sr", "4i", 0.311, 0, 0.3086], ["Ga", "4i", 0.1339, 0, 0.8554], ["Ga", "4i", 0.342, 0, 0.7175], ["Al", "2c", 0, 0, 0.5], ["Al", "4i", 0.1505, 0, 0.4238], ["Al", "4i", 0.3314, 0, 0.9744], ["Al", "4i", 0.4968, 0, 0.7067]], "relaxed_in": "r²SCAN", "before_relaxation": {"source": "a calculated one from the Alexandria database", "space_group": "C2/m", "cell": {"a": 16.509, "b": 4.416, "c": 10.213, "beta": 125.98}, "sites": [["Sr", "2a", 0, 0, 0], ["Sr", "4i", 0.3109, 0, 0.3101], ["Ga", "4i", 0.1335, 0, 0.8546], ["Ga", "4i", 0.3422, 0, 0.717], ["Al", "2c", 0, 0, 0.5], ["Al", "4i", 0.1491, 0, 0.4232], ["Al", "4i", 0.3309, 0, 0.9735], ["Al", "4i", 0.4978, 0, 0.7079]]}}, "notes_on_the_results": {"notes": ["No moments survive from a start with parallel spins."]}, "run_times": {"relaxation_and_ground_state": ["The learned potential PET-MAD, first guess at the structure, which DFT may not use (14 atoms): 10 s on 4 vCPUs (Intel Xeon).", "r²SCAN single point, 2 runs (14 atoms): 12 s (135 k-points, light settings) and 17 s (40 k-points, spin-polarised) on 4 vCPUs.", "r²SCAN single point, 2 runs (14 atoms): 9 s (324 k-points) and 9 s (135 k-points, spin-polarised, light settings) on 16 vCPUs (AMD EPYC).", "r²SCAN relaxation (14 atoms, 135 k-points, 6 steps): 19 s on 16 vCPUs (Intel Xeon).", "r²SCAN single point with band energies (14 atoms, 160 k-points, bands at 218 k-points): 13 s on 16 vCPUs (AMD EPYC).", "Together these used 16 vCPU-minutes."]}}